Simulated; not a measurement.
{"formula": "TiWP2", "space_group": "P-3m1", "property": "electric field gradients and quadrupole couplings", "method": {"name": "r²SCAN", "program": "dft", "known_error": "In our tests on 74 crystals, 83 quadrupole couplings of various elements lay typically 10% from the measured ones, and within 25% four times in five, though small ones can be far off."}, "notes": ["The gradients are for atoms at rest. Vzz is the tensor's principal value of largest size. A coupling is the size of eQVzz/h, for the isotope's tabulated quadrupole moment Q (Stone, IAEA, INDC(NDS)-0833, 2021).", "Spin–orbit coupling is left out, which can move the gradients at and beside W. In our tests it moved some heavy elements' by next to nothing, and Bi's in Bi₂Se₃ by over half.", "We haven't compared a gradient at W with measurement, so the known error doesn't cover it."], "caution": "Some of these results are doubtful; see the notes after them.", "structure": {"cell": {"a": 3.235, "c": 6.498}, "sites": [["Ti", "1a", 0, 0, 0], ["W", "1b", 0, 0, 0.5], ["P", "2d", "1/3", "2/3", 0.2513]], "relaxed_in": "r²SCAN", "starting_structure": "a calculated one from the Alexandria database"}, "values": {"sites": {"Ti": {"Vzz_1e21_V_per_m2": -0.6, "asymmetry": 0.0, "Vzz_axis": "along c", "isotope": "49Ti", "quadrupole_coupling_size_MHz": 3.59, "highest_NQR_line_MHz": 0.77}, "W": {"Vzz_1e21_V_per_m2": -16.6, "asymmetry": 0.0}, "P": {"Vzz_1e21_V_per_m2": -1.12, "asymmetry": 0.0}}}, "ground_state": {"method": "r²SCAN", "program": "dft", "energy_above_hull_meV_per_atom": 69, "magnetic_order": "none"}, "notes_on_the_results": {"notes": ["At W and P, a coarser mesh of k-points may change the gradient by up to a quarter, or by 0.04 × 10²¹ V/m² where it is small.", "The remaining notes are on the crystal's structure and ground state.", "The crystal lies 69 meV per atom above another structure of this formula, one from the Materials Project in space group Imm2."]}, "run_times": {"this_property": ["r²SCAN single point with electric field gradients, 2 runs (4 atoms): 4 s (8,125 k-points) and 7 s (19,773 k-points) on 16 vCPUs (AMD EPYC)."]}}